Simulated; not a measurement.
{"reaction": "NbI5 + H2O → NbI4(OH) + HI", "what": "Exchange of I in niobium pentaiodide with H2O, in the gas", "ligands": {"OH": "hydroxo"}, "about": "Each species is calculated as one uncharged molecule in vacuum, in its lowest form found, whatever its form in a real solid, liquid or vapour. Molecules are chosen to fill series, and some have never been made.", "series": ["Exchange of X in NbX5 with H2O, in the gas"], "method": {"program": "The DFT code, in Gaussian basis sets, with all electrons and scalar relativity (X2C).", "structures": "Shapes, conformers and spins were searched with the learned potential OrbMol-v2. The lowest few of each spin were then relaxed in PBE0-D3(BJ), which also gave the harmonic vibrations. That used x2c-TZVPPall on C and H, and the energies' basis on other atoms.", "energies": "Single points on those structures, each with a search for lower electronic states, in x2c-TZVPPall (quadruple zeta from K on) with added diffuse functions, and with no counterpoise correction. Open shells are unrestricted, and so is a singlet where that lowers it. Each species has the spin that is lowest in ωB97M-V, which is the main method. ωB97M(2) is a double hybrid.", "CCSD(T)": "On restricted Hartree–Fock orbitals, in x2c-TZVPPall, plus MP2's change on going to x2c-QZVPPall with added diffuse functions. Hf to Hg instead have cc-pwCVTZ-PP and cc-pwCVQZ-PP, with core potentials. The valence is correlated, with any shells just under it, and the rest is frozen. It isn't extrapolated to a complete basis.", "thermal_terms": "An ideal gas at 1 bar, of rigid rotors with PBE0-D3(BJ)'s unscaled harmonic vibrations. The entropy of modes under about 100 cm⁻¹ is damped by Grimme's formula. Only one conformer counts, so entropies and free energies of floppy molecules are rough. All the methods share these terms, and the spin–orbit shift.", "charges_and_bond_orders": "Intrinsic charges and spin populations come from the DFT code's own form of intrinsic atomic orbitals, and bond orders are Wiberg–Mayer indices in similar orbitals.", "spin_orbit_coupling": "Its shift is that of self-consistent two-component PBE0, in a triple-zeta basis with spin–orbit core potentials on heavy atoms. A light degenerate radical has its first-order lowering instead, and a free F, Cl or Br atom has its hydride's shift plus that lowering (an atom's from the DFT code's built-in PBE atom)."}, "check_against_measurements": "This reaction counts as unchecked, as the check had too few cases like it. On 30 measured exchange enthalpies (nearly all the mean, per ligand, of replacing all of a centre's halides, methyls or hydrides with HF or water), ωB97M-V is off by a mean of 5 kJ/mol (11%), and passes the marks that were set beforehand.", "check_of_the_search": "Of 139 random reactions that were searched again, with 2.5 times the effort and other random starts, 0 of 263 species and 2 of 32 saddles came out over 4 kJ/mol lower. The largest fall in a barrier was 41 kJ/mol (13%). The reaction enthalpies moved by a mean of 0.1 kJ/mol (0.04%). That leaves out 1 whose repeat hadn't ended.", "products_less_reactants": {"enthalpy_at_298_K_kJ_per_mol": {"ωB97M-V": -15.3, "PBE0-D3(BJ)": 8.3, "r²SCAN-D4": -3.7, "ωB97M(2)": 5.0, "CCSD(T)": 2.9}, "agreement": "The 5 values disagree on its sign. They span 24 kJ/mol, or 154% of ωB97M-V's.", "its_parts_kJ_per_mol": {"ωB97M-V electronic energy": -6.6, "spin–orbit shift": 2.8, "PBE0-D3(BJ) zero-point energy": -9.2, "heating to 298 K": -2.3}, "PBE0-D3(BJ)_entropy_at_298_K_J_per_mol_K": 14, "ωB97M-V_Gibbs_energy_at_1_bar_kJ_per_mol": {"298 K": -20, "500 K": -24, "700 K": -29}, "D3(BJ)_dispersion's_part_of_PBE0's_value_kJ_per_mol": 8.9}, "barrier": {"path": "One step, in the reactant's spin, in which one molecule of the co-reactant binds to the centre, and passes a hydrogen to the leaving ligand's donor atom. No other mechanism was searched, and one may be faster. Any complex of the two reactants isn't calculated here. Where a Lewis acid meets a base such as NH3 or H2O, the barrier from their complex can be higher by 100 kJ/mol or more.", "search": "It's the lowest found in 16 tries with the learned potential OrbMol-v2, refined in PBE0-D3(BJ). It was followed downhill to both sides in PBE0-D3(BJ) too.", "check_against_measurements": "This kind of step is unchecked, as the check had no such case. A check on 9 measured activation energies (of β-hydride elimination from alkyls of B, Al and Ga, and of the decay of SiH4, Si2H6 and GeH4) missed its marks, as only 5 gave a saddle in PBE0. With ωB97M-V added for such saddles, 9 of the same cases give one, and ωB97M-V is off by a mean of 10 kJ/mol (6.3%), and most on Si2H6, whose saddle lies under its products. Its changes between like molecules are 83% off, and too few are clear for a verdict.", "from_the_separate_reactants_to_the_saddle_without_tunnelling": {"enthalpy_at_298_K_kJ_per_mol": {"ωB97M-V": 24.0, "PBE0-D3(BJ)": 24.1, "r²SCAN-D4": 12.6, "ωB97M(2)": 31.8, "CCSD(T)": 29.7}, "agreement": "The 5 values agree on its sign. They span 19 kJ/mol, or 80% of ωB97M-V's.", "its_parts_kJ_per_mol": {"ωB97M-V electronic energy": 35.0, "spin–orbit shift": 2.3, "PBE0-D3(BJ) zero-point energy": -7.8, "heating to 298 K": -5.5}, "PBE0-D3(BJ)_entropy_at_298_K_J_per_mol_K": -145, "ωB97M-V_Gibbs_energy_at_1_bar_kJ_per_mol": {"298 K": 67, "500 K": 98, "700 K": 128}, "D3(BJ)_dispersion's_part_of_PBE0's_value_kJ_per_mol": -12.0}, "saddle_in_PBE0-D3(BJ)": {"imaginary_wavenumber_cm⁻¹": 643, "breaking": [{"bond": "O–H", "length_Å": 1.428, "order": 0.25}, {"bond": "Nb–I", "length_Å": 3.413, "order": 0.2}], "forming": [{"bond": "I–H", "length_Å": 1.755, "order": 0.7}, {"bond": "Nb–O", "length_Å": 2.014, "order": 0.69}], "moving_hydrogen's_intrinsic_charge_e": 0.17, "centre's_intrinsic_charge_e": 0.97, "atoms_Å": "Nb 0.000 0.000 0.000; I -0.088 1.279 -2.315; I 2.619 -0.606 -0.391; I -2.645 -0.217 0.207; I -0.479 -2.867 -1.788; I 0.358 1.931 1.710; O 0.017 -1.716 1.054; H -0.283 -2.535 -0.077; H 0.898 -2.016 1.307"}}, "rates": {"method": "Transition-state theory for this one path, with no tunnelling or recrossing, for a free precursor molecule in 100 Pa of the co-reactant. It's capped where the step or its reverse would outrun the collisions of hard spheres 5 Å across. Where the two bind by over about 90 kJ/mol, most of the precursor can be held as their complex, and reacts more slowly than this. It's the forward rate alone, in the high-pressure limit, so a small molecule at a reactor's pressure can be far slower, and a surface far faster. The rates aren't checked against measurements, and an error of 10 kJ/mol changes one 8-fold at 300 °C. The methods share their entropies, whose error can be tenfold too, and isn't in the spread.", "200 °C": {"log10_of_the_rate_per_s": {"ωB97M-V": -0.3, "PBE0-D3(BJ)": -0.3, "r²SCAN-D4": 0.9, "ωB97M(2)": -1.2, "CCSD(T)": -1.0}, "spread_across_methods_in_powers_of_ten": 2.1, "in_ωB97M-V": {"set_by": "the saddle", "ΔH_kJ_per_mol": 25, "log10_of_the_prefactor_of_exp(−ΔH/RT)_per_s": 2.4}}, "300 °C": {"log10_of_the_rate_per_s": {"ωB97M-V": 0.2, "PBE0-D3(BJ)": 0.2, "r²SCAN-D4": 1.2, "ωB97M(2)": -0.5, "CCSD(T)": -0.3}, "spread_across_methods_in_powers_of_ten": 1.7, "in_ωB97M-V": {"set_by": "the saddle", "ΔH_kJ_per_mol": 25, "log10_of_the_prefactor_of_exp(−ΔH/RT)_per_s": 2.5}}, "400 °C": {"log10_of_the_rate_per_s": {"ωB97M-V": 0.6, "PBE0-D3(BJ)": 0.5, "r²SCAN-D4": 1.4, "ωB97M(2)": -0.1, "CCSD(T)": 0.1}, "spread_across_methods_in_powers_of_ten": 1.5, "in_ωB97M-V": {"set_by": "the saddle", "ΔH_kJ_per_mol": 27, "log10_of_the_prefactor_of_exp(−ΔH/RT)_per_s": 2.6}}}, "species": [{"species": "NbI5", "name": "niobium pentaiodide", "formula": "I5Nb", "spin": "singlet", "starts_relaxed": {"by the learned potential": 16, "by DFT, until clearly higher": 3}, "in_PBE0-D3(BJ)": {"bonds_to_the_centre": [{"ligand": "I", "count": 3, "distances_Å": {"Nb–I": 2.64}, "bond_order": 1.12, "relaxed_force_constant_N_per_m": 113, "ligand's_intrinsic_charge_e": -0.13}, {"ligand": "I", "count": 2, "distances_Å": {"Nb–I": 2.694}, "bond_order": 1.02, "relaxed_force_constant_N_per_m": 126, "ligand's_intrinsic_charge_e": -0.2}], "angles_degrees": {"I–Nb–I": [90, 120, 180]}, "centre's_charge_e": {"intrinsic": 0.79, "Bader": 1.79}, "dipole_moment_D": 0.01, "highest_filled_level_eV": -7.27, "orbital_gap_eV": 2.99, "zero_point_energy_kJ_per_mol": 8.9, "entropy_at_298_K_J_per_mol_K": 475, "strongest_harmonic_infrared_bands_[cm⁻¹,km/mol]": [[238, 137], [252, 129]], "atoms_Å": "Nb 0.000 0.000 0.000; I 0.376 1.745 -1.945; I 2.627 -0.594 -0.024; I -2.626 0.593 0.024; I -0.572 -2.513 -0.572; I 0.196 0.769 2.518"}}, {"species": "H2O", "name": "water", "formula": "H2O", "smiles": "O", "spin": "singlet"}, {"species": "NbI4(OH)", "name": "hydroxotetraiodoniobium", "formula": "HI4NbO", "spin": "singlet", "starts_relaxed": {"by the learned potential": 24, "by DFT, until clearly higher": 4}, "in_PBE0-D3(BJ)": {"bonds_to_the_centre": [{"ligand": "I", "count": 2, "distances_Å": {"Nb–I": 2.63}, "bond_order": 1.11, "relaxed_force_constant_N_per_m": 144, "ligand's_intrinsic_charge_e": -0.14}, {"ligand": "I", "count": 1, "distances_Å": {"Nb–I": 2.736}, "bond_order": 0.9, "relaxed_force_constant_N_per_m": 104, "ligand's_intrinsic_charge_e": -0.26}, {"ligand": "I", "count": 1, "distances_Å": {"Nb–I": 2.698}, "bond_order": 1.04, "relaxed_force_constant_N_per_m": 134, "ligand's_intrinsic_charge_e": -0.25}, {"ligand": "OH", "count": 1, "distances_Å": {"Nb–O": 1.856}, "bond_order": 1.13, "relaxed_force_constant_N_per_m": 382, "ligand's_intrinsic_charge_e": -0.23}], "angles_degrees": {"I–Nb–I": [84, 93, 94, 113, 122, 125], "I–Nb–O": [80, 94, 96, 164]}, "centre's_charge_e": {"intrinsic": 1.02, "Bader": 2.04}, "dipole_moment_D": 1.88, "highest_filled_level_eV": -7.04, "orbital_gap_eV": 3.36, "zero_point_energy_kJ_per_mol": 42.4, "entropy_at_298_K_J_per_mol_K": 471, "strongest_harmonic_infrared_bands_[cm⁻¹,km/mol]": [[252, 77], [437, 56], [540, 288], [728, 74], [3856, 187]], "atoms_Å": "Nb 0.000 0.000 0.000; I 1.082 0.391 -2.365; I 0.886 1.675 1.813; I -1.874 -1.904 0.589; I 1.751 -1.949 0.642; O -1.545 0.950 -0.392; H -2.491 0.775 -0.398"}}, {"species": "HI", "name": "hydrogen iodide", "formula": "HI", "smiles": "I", "spin": "singlet"}], "run_times": ["search over shapes, conformers and spins, with the learned potential OrbMol-v2, 4 runs (2 to 7 atoms): 10 to 38 s each on 4 vCPUs (AMD EPYC).", "PBE0-D3(BJ) relaxations and vibrations, in the DFT code, 2 runs (6 to 7 atoms): 1,145 to 1,928 s each on 8 vCPUs (AMD EPYC).", "single points in four functionals, with PBE0's charges and bond orders, in the DFT code, 3 runs (6 to 9 atoms): 327 to 610 s each on 8 vCPUs (AMD EPYC).", "PBE0-D3(BJ) relaxations and vibrations, in the DFT code, 2 runs (2 to 3 atoms): 7 to 9 s each on 4 vCPUs (AMD EPYC).", "single points in four functionals, with PBE0's charges and bond orders, in the DFT code, 2 runs (2 to 3 atoms): 8 to 13 s each on 4 vCPUs (AMD EPYC).", "PBE0 single points without and with spin–orbit coupling, in the DFT code, 3 runs (6 to 9 atoms): 27 to 68 s each on 8 vCPUs (AMD EPYC).", "CCSD(T) in a triple-zeta basis, and MP2 in a quadruple-zeta one, in the DFT code (6 atoms): 272 s on 32 vCPUs (AMD EPYC).", "PBE0 single points without and with spin–orbit coupling, in the DFT code, 2 runs (2 to 3 atoms): 3 s each on 4 vCPUs (AMD EPYC).", "CCSD(T) in a triple-zeta basis, and MP2 in a quadruple-zeta one, in the DFT code, 2 runs (2 to 3 atoms): 3 s each on 4 vCPUs (AMD EPYC).", "CCSD(T) in a triple-zeta basis, and MP2 in a quadruple-zeta one, in the DFT code (7 atoms): 307 s on 16 vCPUs (AMD EPYC).", "search for the saddle point, with the learned potential OrbMol-v2 (9 atoms): 122 s on 4 vCPUs (AMD EPYC).", "PBE0-D3(BJ) saddle search and vibrations, in the DFT code (9 atoms): 3,188 s on 8 vCPUs (AMD EPYC).", "CCSD(T) in a triple-zeta basis, and MP2 in a quadruple-zeta one, in the DFT code (9 atoms): 23 s on one H200."]}